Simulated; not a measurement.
{"formula": "CoAs3", "space_group": "Im-3", "property": "a first look at the mean thermal expansion and, from orthorhombic up, each axis's", "method": {"name": "quasi-harmonic phonons in a learned potential, starting from the crystal as relaxed in r²SCAN", "program": "the learned potential PET-OMat", "settings": {"potential": "PET-OMat"}, "run_in": "PET-OMat", "by_quantity": ["bulk modulus: PET-OMat, Reuss's bound at 300 K, on a structure that the potential relaxed and DFT didn't", "Grüneisen parameter, linear thermal expansion: PET-OMat, quasi-harmonic to first order, on a structure that the potential relaxed and DFT didn't, at 300 K", "heat capacity: PET-OMat, quasi-harmonic to first order, at constant pressure, on a structure that the potential relaxed and DFT didn't, at 300 K", "mean linear thermal expansion: PET-OMat, quasi-harmonic to first order, on a structure that the potential relaxed and DFT didn't"], "in_general": "The potential, not DFT, relaxes the crystal, whose phonons are calculated with it pulled and pushed. Grüneisen's relation gives the expansion, at the volume of 0 K. A potential's phonons can change erratically with strain. Which axis expands most is often wrong. The potential gives the forces and stresses. Our own scripts relax the crystal and take its compliance and force constants by finite differences, phonopy interpolates those, and the scripts sum over the modes.", "caveats": ["This first-order formula was chosen here over the full quasi-harmonic one because it matched measured expansions better, and this crystal may have been among those compared."]}, "notes": ["Thermal expansion, quasi-harmonic to first order, in the learned potential PET-OMat, which learned PBE. The potential itself relaxed the crystal, to 17.67 Å³ per atom, and every value here is for that structure, which DFT didn't relax. The phonons are on a dense mesh, with the crystal pulled and pushed a little. It leaves out electrons, spins, defects, melting and other changes of phase, and any anharmonicity beyond the modes' shift with strain."], "structure": {"cell": {"a": 8.201}, "sites": [["Co", "8c", 0.25, 0.25, 0.25], ["As", "24g", 0, 0.1507, 0.3418]], "relaxed_in": "r²SCAN", "starting_structure": "a measured one from the Crystallography Open Database"}, "values": {"mean_linear_thermal_expansion_at_300_K_by_a_learned_potential_in_10⁻⁶/K": 8.2, "mean_linear_thermal_expansion_from_300_to_1000_K_by_a_learned_potential_in_10⁻⁶/K": 8.8, "mean_Grüneisen_parameter_at_300_K_by_a_learned_potential": 1.28, "thermal_pressure_coefficient_at_300_K_by_a_learned_potential_in_MPa/K": 2.74, "Reuss_bulk_modulus_at_300_K_by_a_learned_potential_in_GPa": "109.3 (and 113.9 at 0 K without vibrations)", "heat_capacity_at_constant_pressure_at_300_K_by_a_learned_potential_in_J/(K·mol_of_atoms)": 23.1, "thermal_expansion_along_a_at_300_K_by_a_learned_potential_in_10⁻⁶/K": 8.2, "thermal_expansion_along_b_at_300_K_by_a_learned_potential_in_10⁻⁶/K": 8.2, "thermal_expansion_along_c_at_300_K_by_a_learned_potential_in_10⁻⁶/K": 8.2}, "notes_on_the_results": {"notes": ["At 300 K the mean linear coefficient is 8.2 × 10⁻⁶/K. The mean coefficient is 4.1 at 100 K, 7.2 at 200 K, 8.6 at 400 K, 8.7 at 500 K, 8.9 at 700 K, 9.0 at 1000 K and 9.0 at 1300 K, and averages 8.8 from 300 to 1000 K. The modes and the stiffness are kept as at 0 K, so a real crystal's coefficient usually rises further when hot.", "At 300 K the coefficient is the mean Grüneisen parameter, 1.28, times the heat capacity, 2.15 J/(K cm³), over three times the bulk modulus, 111.6 GPa by Reuss's bound, all at the volume that zero-point motion gives at 0 K. The first two multiply to the thermal pressure coefficient, by which the pressure rises at fixed volume: 2.74 MPa/K.", "The lowest third of the modes, at 124 cm⁻¹ on average and with 88% of their kinetic energy on As, have a Grüneisen parameter of 0.63, and add 1.4 × 10⁻⁶/K to the mean coefficient. For the middle third (203 cm⁻¹, 88% on As) those are 1.42 and 3.0, and for the highest (277 cm⁻¹, 51% on Co) 1.86 and 3.7.", "Zero-point motion changes the static crystal's volume by +0.44%, and warming to 300 K by a further +0.46%. That takes the bulk modulus from the static crystal's 113.9 GPa to 109.3. The heat capacity at 300 K is 22.9 J/(K·mol of atoms) at constant volume, and 23.1 at constant pressure."]}, "run_times": {"this_calculation": ["The learned potential PET-OMat, relaxation (16 atoms): 9 s on 4 vCPUs (AMD EPYC).", "The learned potential PET-OMat, relaxation, and quasi-harmonic phonons in supercells (16-atom unit cell): 1.7 min on 4 vCPUs (AMD EPYC).", "Together these used 7.4 vCPU-minutes."]}}